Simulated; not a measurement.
{"formula": "SbO2", "space_group": "Pnna", "property": "dielectric response", "method": {"name": "r²SCAN perturbation theory, at 0 K", "program": "dft", "known_error": "In our tests against measurements, in r²SCAN, electronic permittivities of main-group and closed-shell compounds were typically 4% too high (65 crystals)."}, "notes": ["The indices and the reflectance, at normal incidence, hold well below the gap and above the vibrations, and the polarisability is by Clausius and Mossotti's relation. A single permittivity is a mean over directions, and the single index and the reflectance follow from the mean electronic permittivity. The principal indices are listed lowest first, and the birefringence is their spread.", "Tensors have x along a and y in the plane of a and b, and a Born tensor is that of the atom at its site's listed position, with a row for each direction of the field. An element's sites are numbered in the structure's order.", "The listed frequencies are harmonic, at Γ and transverse, with each degenerate set given once, and a negative one is imaginary. Stability away from Γ wasn't calculated.", "The values leave out spin–orbit coupling.", "The remaining notes are on the crystal's structure and ground state.", "The gap in r²SCAN is typically 20 to 30% too narrow, by our tests."], "caution": "The crystal's structure or ground state is in some doubt; see the notes after the results.", "structure": {"cell": {"a": 5.505, "b": 11.863, "c": 4.84}, "sites": [["Sb", "4c", 0.25, 0, 0.2117], ["Sb", "4d", 0.6162, 0.25, 0.25], ["O", "8e", 0.0803, 0.0952, 0.9197], ["O", "8e", 0.139, 0.6906, 0.0029]], "relaxed_in": "r²SCAN", "starting_structure": "a calculated one from the Materials Project"}, "values": {"static_permittivity": null, "electronic_permittivity": 4.77, "ionic_permittivity": null, "refractive_index": 2.19, "principal_refractive_indices": [2.103, 2.22, 2.23], "birefringence": 0.126, "reflectance_below_the_gap": 0.138, "electronic_polarisability_Å3_per_formula_unit": 5.26, "static_permittivity_tensor": null, "electronic_permittivity_tensor": [[4.93, 0, 0], [0, 4.97, 0], [0, 0, 4.42]], "born_charges_e": [{"site": "Sb1", "mean": 4.19, "tensor": [[4.47, 0.35, 0], [0.57, 4.54, 0], [0, 0, 3.57]]}, {"site": "Sb2", "mean": 5.32, "tensor": [[5.23, 0, 0], [0, 5.59, 0.26], [0, -0.17, 5.15]]}, {"site": "O1", "mean": -2.47, "tensor": [[-2.47, -0.15, -1.1], [-0.25, -2.91, 0.93], [-0.54, 0.76, -2.04]]}, {"site": "O2", "mean": -2.28, "tensor": [[-2.38, -0.07, 0.83], [0.1, -2.16, 0.34], [0.79, 0.41, -2.31]]}], "infrared_active_frequencies_cm-1": [-66, 82, 98, 134, 175, 181, 202, 212, 221, 247, 263, 284, 314, 323, 347, 358, 410, 431, 483, 586, 622, 623, 682, 723, 753], "permittivity_that_each_adds": null, "other_optical_frequencies_cm-1": [-32, 47, 72, 82, 98, 105, 145, 145, 191, 195, 200, 218, 242, 246, 249, 264, 264, 268, 275, 278, 302, 318, 367, 383, 388, 392, 398, 406, 434, 456, 458, 466, 476, 517, 605, 609, 613, 639, 701, 733, 738, 755, 821, 822], "highest_polar_longitudinal_frequency_cm-1": 811}, "measured": ["Measured on Sb2O4 (cervantite, Pna21): refractive index 2 (at 589 nm, single value listed).", "Measured on Sb2O4 (phase not stated): refractive index 2 (at 589 nm, 298 K)."], "ground_state": {"method": "r²SCAN", "program": "dft", "energy_above_hull_meV_per_atom": 5, "magnetic_order": "none"}, "notes_on_the_results": {"notes": ["The static permittivity is too unsure to count as a result. A vibration at Γ is imaginary, at 66i cm⁻¹, so in r²SCAN the crystal would distort, unless zero-point motion or heat holds it. The ions' response holds only at a minimum. Moving the atoms along the vibration at 66i cm⁻¹ would lower the space group to Pna2_1. From the electrons and the real vibrations alone, the static permittivity would be 19.1 along a, 22.0 along b and 12.2 along c, with a mean of 17.8. That leaves out a polar vibration that came out imaginary or at zero, so a real crystal's value may be far higher for a field along that vibration's dipole.", "The lowest optical vibration's kinetic energy is 84% O and 16% Sb, and the highest one's 100% O.", "By site, the lowest vibration's kinetic energy is 81% O2 and 15% Sb1.", "The structure's symmetry forbids piezoelectricity.", "The remaining notes are on the crystal's structure and ground state.", "The crystal lies 5 meV per atom above another structure of this formula, a measured one (COD 9005378) in space group C2/c."]}, "run_times": {"this_property": ["r²SCAN DFPT Γ-point phonons, permittivity and Born charges with their ground state (24 atoms, 48 k-points, further k-points of its own for the field's response): 76 s on 16 vCPUs (AMD EPYC)."]}}